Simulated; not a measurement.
{"formula": "NbN", "space_group": "P6_3/mmc", "property": "relaxed structure and formation energy", "method": {"name": "r²SCAN", "program": "dft", "known_error": "On compounds other than oxides and halides in our tests, it missed measured formation enthalpies by 0.06 eV per atom and volumes by 1.6% on average. Its competing phases and elements may have used one too. Put on one zero, their energies agreed within 0.13 meV per atom in nine of ten, but about one magnetic run in fifty ended in another state."}, "notes": ["A learned potential took the relaxation's first steps, and DFT finished it. No distortion of lower symmetry was looked for, except any that an order of spins or orbitals brings, so the crystal may be unstable against one.", "The hull is built from a list of measured and predicted phases of these elements, in the same method. Most of those were relaxed by a learned potential and then loosely by DFT, which in a few left the potential's cell as it was.", "In our tests the cohesive energies of 22 transition metals missed by 0.4 eV per atom on average, and a compound carries its elements' errors in proportion.", "The states at the Fermi level are averaged over about 0.1 eV.", "The formation energy is relative to bcc Nb and N₂ molecules.", "A real form can lie above another if it is made at high pressure or temperature. DFT can also misrank two forms, as r²SCAN puts rutile above anatase, and hcp Co above bcc."], "structure": {"cell": {"a": 2.97, "c": 5.58}, "sites": [["Nb", "2c", "1/3", "2/3", 0.25], ["N", "2a", 0, 0, 0]], "relaxed_in": "r²SCAN", "before_relaxation": {"source": "a measured one from the Crystallography Open Database", "space_group": "P6_3/mmc", "cell": {"a": 2.967, "c": 5.538}, "sites": [["Nb", "2c", "1/3", "2/3", 0.25], ["N", "2a", 0, 0, 0]]}}, "values": {"formation_energy_eV_per_atom": -1.312, "energy_above_hull_meV_per_atom": 27, "cohesive_energy_eV_per_atom": 6.92, "band_gap_eV": 0.0, "states_at_fermi_level_per_eV_per_atom": 0.17, "unenhanced_sommerfeld_coefficient_mJ_per_K2_per_mol_of_atoms": 0.41, "density_g_per_cm3": 8.33, "volume_Å3_per_atom": 10.66, "magnetic_order": "none", "dimensions_of_bonding": 3, "is_polar": false, "nearest_neighbours_Å": {"Nb–N": 2.21}, "neighbours": {"Nb": "6 N at 2.21 Å and 12 Nb (6 at 2.97 and 6 at 3.27 Å) [NbN₆ trigonal prism]", "N": "6 Nb at 2.21 Å"}, "lowest_mixture_of_other_formulas": [{"formula": "Nb5N6", "space_group": "P6_3/mcm", "share_of_atoms": 0.786, "formation_energy_eV_per_atom": -1.285, "structure_is_from": "the Materials Project"}, {"formula": "Nb2N", "space_group": "P-31m", "share_of_atoms": 0.214, "formation_energy_eV_per_atom": -1.052, "structure_is_from": "the Materials Project"}], "energy_above_that_mixture_meV_per_atom": -76}, "measured": ["Measured at an unlisted temperature: a = 2.967 Å and c = 5.538 Å (Terao, Journal of the Less-Common Metals 23, 159, 1971; COD 1539168). The relaxed volume is 1.0% larger.", "Measured on NbN (phase not stated): Sommerfeld coefficient 1.3 mJ/(K²·mol of atoms) (low-temperature specific heat).", "Measured on NbN (δ, cubic, Fm-3m): band gap 0 eV (a metal, no gap).", "Measured on NbN (phase not stated): band gap 0 eV (a metal, no gap).", "Measured on NbN (phase not stated): cohesive energy 7.51 eV per atom.", "Measured on NbN (phase not stated): cohesive energy 7.52 eV per atom.", "Measured on NbN (phase not stated): cohesive energy 347 kcal/mol.", "Measured on NbN (hexagonal): density 8.4 g/cm³.", "Measured on NbN (B1 (NaCl), Fm-3m): density 8.43 g/cm³.", "Measured on NbN (phase not stated): density 8470 kg/m³, or 8.47 g/cm³.", "Measured on NbN (phase not stated): formation enthalpy -235.1 kJ/mol (298 K).", "Measured on NbN (phase not stated): formation enthalpy -59 kcal/mol, or -1.28 eV/atom (298 K).", "Measured on NbN (hexagonal): formation enthalpy -56.8 kcal/mol.", "Measured: volume 10.55 Å³/atom (diffraction)."], "notes_on_the_results": {"notes": ["Through its 6 N, Nb shares edges with 12 Nb, and corners with 6 Nb (Nb–N–Nb 180°).", "The crystal lies 27 meV per atom above another structure of this formula, one built by analogy with a form of TaN, in space group P-62m. That structure has a formation energy of −1.338 eV per atom and 11.5 Å³ per atom, and is listed with 6 atoms in its primitive cell. On its own mesh of k-points, that structure's gap is zero in r²SCAN.", "The relaxed crystal is itself among the listed phases, one from the Materials Project, and the Materials Project or the COD lists a sample in its space group.", "No lower state came from starting with parallel spins.", "Its electrons could fill whole bands, but these overlap the next by at least 1.49 eV."]}, "run_times": {"relaxation_and_ground_state": ["r²SCAN single point, 4 runs (4 atoms): from 4 s (1,008 k-points, light settings) to 6 s (256 k-points, spin-polarised) on 4 vCPUs (AMD EPYC), summing to 19 s.", "r²SCAN relaxation (4 atoms, 1,029 k-points, 6 steps): 6 s on 4 vCPUs (AMD EPYC).", "r²SCAN relaxation (4 atoms, 5,808 k-points, 4 steps): 6 s on 16 vCPUs (AMD EPYC).", "r²SCAN single point with band energies (4 atoms, 1,183 k-points, bands at 372 k-points): 6 s on 4 vCPUs (AMD EPYC).", "Together these used 3.7 vCPU-minutes."]}}